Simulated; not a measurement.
{"formula": "SrCu3Sn2", "space_group": "C2/m", "property": "Bader charges", "method": {"name": "r²SCAN, with Bader's analysis of the density", "program": "our DFT code", "known_error": "In our tests on over 100 crystals, our DFT code's and VASP's mean charges of an element differed by 0.01 e in the median, and by about 0.3 e at most, in perchlorates, where our DFT code's match a calculation with all the electrons."}, "notes": ["Sites are numbered by element in the order of the structure's list, and are given only where an element's atoms differ by 0.05 e or more.", "A Bader charge is not an oxidation state: in a salt it's usually smaller, and in an alloy it also counts how the atoms share the space.", "Our own script averages the atoms' charges, and gives any maximum of the density on a bond between two like atoms of a non-metal or metalloid to those atoms.", "Electrons between the atoms, as in an electride, count as an atom's unless the density has a maximum there.", "The values leave out spin–orbit coupling."], "structure": {"cell": {"a": 16.619, "b": 4.361, "c": 7.66, "beta": 114.78}, "sites": [["Sr", "4i", 0.1537, 0, 0.0902], ["Cu", "4i", 0.0057, 0, 0.6596], ["Cu", "4i", 0.3018, 0, 0.5323], ["Cu", "4i", 0.4177, 0, 0.3827], ["Sn", "4i", 0.1749, 0, 0.6482], ["Sn", "4i", 0.4704, 0, 0.7861]], "relaxed_in": "r²SCAN", "starting_structure": "a calculated one from the Alexandria database"}, "values": {"mean_charges_e": {"Sr": 1.38, "Cu": -0.24, "Sn": -0.33}, "charges_of_unlike_sites_e": {"Cu1": -0.26, "Cu2": -0.31, "Cu3": -0.15}, "mean_basin_volumes_Å3": {"Sr": 20.9, "Cu": 15.8, "Sn": 28.8}}, "ground_state": {"method": "r²SCAN", "program": "our DFT code", "energy_above_hull_meV_per_atom": 69, "magnetic_order": "none"}, "run_times": {"this_property": ["Our DFT code, r²SCAN single point with Bader charges (12 atoms, 384 k-points): 30 s on 16 vCPUs (Intel Xeon)."]}}